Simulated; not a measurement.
{"formula": "Y3Mg3PdCuZn", "space_group": "P-6", "property": "electron–phonon coupling and superconductivity", "method": {"name": "Harmonic phonons and their coupling to the electrons by linear response in r²SCAN, without spin–orbit coupling, and then the isotropic Eliashberg equations, with an assumed μ* of 0.13, the conventional value (arXiv:cond-mat/9604124), which we take at the phonons' root mean square energy", "program": "dft", "known_error": "In our tests on 39 superconductors it gave 0.3 to 5.5 times the measured transition temperature, and typically 1.3 times, on 20 its λ was typically 1.5 times the value inferred from experiment, and a few metals that hardly superconduct, or don't, got transitions of up to 12 K."}, "notes": ["The mesh of phonons stands for a supercell 12 Å wide. The electrons' smearing of 0.4 eV, with which the phonons were calculated, can hide a weak charge-density wave. For the sums over the Fermi surface, the phonons and their coupling were interpolated onto a much denser mesh.", "Spin fluctuations are left out, and if they are strong here they would lower the transition, or remove it.", "Our own script gets the gap at 0 K, which is Δ and not 2Δ, from the isotropic transition by Mitrović's fit, the coherence length from that gap, and the penetration depth from λ and the plasma energy, as means over directions for a crystal without defects."], "caution": "Some of these results are doubtful; see the notes after them.", "values": {"electron_phonon_coupling_lambda": 0.44, "lambda_by_the_element_that_moves": {"Y": 0.19, "Mg": 0.07, "Pd": 0.07, "Cu": 0.06, "Zn": 0.06}, "three_lowest_branches_share_of_lambda_percent": 28, "most_strongly_coupled_share_of_the_zone_that_gives_half_of_lambda_percent": 44, "superconducting_temperature_K": 0.45, "superconducting_temperature_at_other_mu_star_K": {"0.10": 0.91, "0.16": 0.19}, "superconducting_temperature_anisotropic_K": 0.48, "superconducting_temperature_by_mcmillans_formula_K": 0.53, "superconducting_temperature_by_allen_and_dynes_formula_K": 0.54, "superconducting_gap_meV": 0.069, "london_penetration_depth_nm": 64, "coherence_length_nm": 810, "sommerfeld_coefficient_with_phonon_enhancement_mJ_per_K2_per_mol_of_formula_units": 23, "states_of_both_spins_at_fermi_level_per_eV_per_atom": 0.76, "plasma_energy_eV": 3.7, "root_mean_square_fermi_speed_1e6_m_per_s": 0.39, "coupling_weighted_logarithmic_mean_phonon_energy_meV": 12, "coupling_weighted_root_mean_square_phonon_energy_meV": 15, "lambda_times_mean_square_phonon_energy_meV2": 100, "phonon_energy_below_which_half_of_lambda_lies_meV": 13, "highest_phonon_energy_meV": 34}, "structure": {"cell": {"a": 7.545, "c": 3.997}, "sites": [["Y", "3j", 0.3233, 0.0741, 0], ["Mg", "3k", 0.0914, 0.6632, 0.5], ["Pd", "1b", 0, 0, 0.5], ["Cu", "1c", "1/3", "2/3", 0], ["Zn", "1f", "2/3", "1/3", 0.5]], "relaxed_in": "r²SCAN", "starting_structure": "a calculated one from the Open Quantum Materials Database"}, "ground_state": {"method": "r²SCAN", "program": "dft", "energy_above_hull_meV_per_atom": 3, "magnetic_order": "none"}, "notes_on_the_results": {"notes": ["The anisotropic transition temperature is from equations that let the gap vary over the Fermi surface, and follow the density of states away from the Fermi level. At a quarter of that temperature, the middle 90% of the states at the Fermi level have gaps of 0.062 to 0.082 meV, a spread of 28% of their mean. With a transition under 1 K, that spread is unsure, and isn't among the values.", "With an eighth of the points on the mesh for the Fermi surface, λ comes out within 1%, and the transition within 0.1 K. The full mesh's density of states is within 3% of the converged one. The phonons' own mesh wasn't refined. At q = (0, 0, 0.5) and q = (0.5, 0, 0.5) in the reciprocal axes of the cell that is given, where a distortion would double the primitive cell, the phonons are merely interpolated, so an instability there could be missed."]}, "run_times": {"this_property": ["r²SCAN single point, 2 runs (9 atoms): 12 s (54 k-points) and 44 s (637 k-points) on 4 vCPUs (Intel Xeon).", "r²SCAN relaxation (9 atoms, 250 k-points, 2 steps): 8 s on 16 vCPUs (Intel Xeon).", "r²SCAN DFPT electron–phonon coupling with its ground state, Boltzmann resistivity and Eliashberg equations (9 atoms, 324 k-points, 12-point q-mesh, 6,144-point fine k- and q-mesh): 13 min on 60 vCPUs (Intel Xeon).", "Together these used 13 vCPU-hours."]}}